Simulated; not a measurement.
{"molecule": "PtCl3", "what": "The cross section and rate for the ionisation of platinum trichloride by electrons, with its polarisability, in the gas", "formula": "Cl3Pt", "about": "Each species is calculated as one molecule in vacuum, in its lowest form found. Molecules are chosen to fill series, and some have never been made.", "series": ["The ions of MCl3, in the gas", "The ions of PtX3, in the gas", "The ions of PtClₙ, in the gas"], "method": {"structure": "The lowest form found of the neutral, a doublet, from starts that the learned potential OrbMol-v2 proposed. It was relaxed in ωB97X-D3(BJ), in PySCF.", "cross_section": "The binary-encounter-Bethe (BEB) model of Kim and Rudd (Phys. Rev. A 50, 3954), a formula with no fitted constant, on the binding and kinetic energies of Hartree–Fock orbitals from PySCF 2.15.1. Those are in def2-TZVP. The level with the largest share (86%) of the orbital that ωB97X-D3(BJ)'s ion lacks is moved to ωB97M-V's vertical ionisation energy, as is any that lies above that, and the others keep Hartree–Fock's energies, which are often too deep. The rates depend strongly on those levels, so they're rougher than the peak. It's the total over all the ions that a collision gives, but leaves out excitation followed by autoionisation. Orbitals of like energies are listed together. Atoms beyond Ne have that basis uncontracted, and SBKJC core potentials, after Huo and Kim (Chem. Phys. Lett. 319, 576). Ionisation from those cores is left out.", "on_G₀W₀'s_levels": "The same sum, on ωB97X-D3(BJ)'s orbitals in that basis, with their binding energies from PySCF's G₀W₀ (density-fitted, by analytic continuation), and with no level moved. Each estimates a band of the photoelectron spectrum, without spin–orbit coupling, though beyond about 20 eV a real band often breaks up into satellites. Levels that DFT puts deeper than 40 eV only keep DFT's energies, and are marked so. A level's make-up is Löwdin's, in the free atoms' orbitals. Each spin has levels of its own, which only roughly stand for the ion's multiplets.", "dipole_and_polarisability": "ωB97M-V without its VV10 term, in PySCF, with all electrons in x2c-TZVPPall and diffuse functions. The polarisability is the electronic part alone, from the dipole in small static fields."}, "checks_against_measurements": ["On 1 measured peak cross section of a transition metal's compound, BEB on Hartree–Fock's levels is off by 0.30 Å² (2.0%), but that is too few to judge. BEB on G₀W₀'s levels is off by 9.7%.", "The rates, and the cross sections away from the peak, aren't checked.", "On 23 measured first photoelectron bands of transition metals' compounds (mostly closed shells), G₀W₀ is off by a mean of 0.25 eV (2.6%) and at most 0.7 eV, which passes the limit of 5% that was set beforehand. Their deeper levels aren't checked.", "On 16 measured polarisabilities (of hydrides, halides, three metallocenes and OsO4), ωB97M-V is off by a mean of 0.31 Å³ (3.6%), which passes the limit of 6% that was set beforehand, as do its trends. It had no case like this one, so this counts as unchecked."], "vertical_ionisation_energy_eV": {"ωB97M-V": 10.54, "PBE0-D3(BJ)": 10.19, "r²SCAN-D4": 9.9, "B2GP-PLYP-D3(BJ)": 10.11, "CCSD(T)": 10.31}, "Hartree–Fock_orbitals_[binding_eV,kinetic_eV,electrons]": [[11.9, 38.8, 1, "moved to the ionisation energy"], [12.1, 34.5, 1], [12.2, 29.8, 2], [12.4, 27.1, 1], [12.5, 33.2, 2], [13.0, 26.7, 1], [13.4, 24.0, 2], [13.8, 26.2, 3], [13.8, 44.0, 1], [13.9, 31.2, 1], [14.1, 25.9, 1], [15.8, 35.9, 1], [16.3, 52.7, 2], [16.8, 58.7, 1], [17.8, 39.4, 2], [17.9, 50.3, 1], [18.4, 55.9, 2], [29.6, 16.2, 4], [30.4, 15.3, 2], [74.0, 64.4, 3], [76.2, 64.1, 3], [125.3, 49.1, 2]], "BEB_cross_section_Å²": {"12 eV": 0.0766, "15 eV": 1.31, "20 eV": 4.41, "30 eV": 8.84, "50 eV": 12.6, "70 eV": 13.4, "100 eV": 13.2, "200 eV": 10.5, "500 eV": 6.23, "1000 eV": 3.79}, "its_peak": {"eV": 76, "Å²": 13.5}, "BEB_rate_coefficient_for_Maxwellian_electrons_m³_per_s": {"kT = 2 eV": {"value": 1.7e-16, "with_the_methods'_highest_and_lowest_ionisation_energies": [1.7e-16, 1.9e-16]}, "kT = 3 eV": {"value": 1.9e-15, "with_the_methods'_highest_and_lowest_ionisation_energies": [1.9e-15, 2e-15]}, "kT = 5 eV": {"value": 1.5e-14, "with_the_methods'_highest_and_lowest_ionisation_energies": [1.5e-14, 1.5e-14]}, "kT = 10 eV": {"value": 8.6e-14, "with_the_methods'_highest_and_lowest_ionisation_energies": [8.6e-14, 8.8e-14]}}, "on_G₀W₀'s_levels": {"G₀W₀_levels_[binding_eV,kinetic_eV,electrons,make-up]": [[10.4, 45.1, 1, "66% Cl 3p, 33% Pt 5d"], [10.6, 44.2, 1, "69% Cl 3p, 31% Pt 5d"], [10.8, 37.8, 1, "76% Cl 3p, 24% Pt 5d"], [11.0, 40.7, 2, "72% Cl 3p, 28% Pt 5d"], [11.5, 26.2, 2, "100% Cl 3p"], [11.6, 47.4, 1, "60% Pt 5d, 24% Cl 3p"], [11.8, 28.1, 1, "83% Cl 3p"], [11.8, 48.4, 1, "61% Pt 5d, 21% Cl 3p"], [12.5, 24.4, 2, "94% Cl 3p"], [12.8, 23.7, 1, "97% Cl 3p"], [13.2, 26.1, 2, "97% Cl 3p"], [13.2, 33.3, 1, "59% Cl 3p, 41% Pt 5d"], [13.5, 48.3, 2, "70% Pt 5d, 29% Cl 3p"], [14.6, 37.3, 2, "56% Cl 3p, 36% Pt 5d"], [14.6, 47.4, 1, "70% Pt 5d, 29% Cl 3p"], [15.0, 43.9, 2, "66% Pt 5d, 33% Cl 3p"], [15.8, 35.6, 2, "56% Cl 3p, 33% Pt 5d"], [25.2, 16.3, 4, "96% Cl 3s"], [25.7, 15.5, 2, "81% Cl 3s"], [66.1, 64.6, 5, "99% Pt 5p", "DFT's"], [67.2, 64.5, 1, "99% Pt 5p", "DFT's"], [112.2, 50.3, 2, "99% Pt 5s", "DFT's"]], "BEB_cross_section_Å²": {"12 eV": 0.376, "15 eV": 2.4, "20 eV": 6.36, "30 eV": 11.5, "50 eV": 15.5, "70 eV": 16.2, "100 eV": 15.7, "200 eV": 12.3, "500 eV": 7.21, "1000 eV": 4.36}, "its_peak": {"eV": 72, "Å²": 16.2}, "BEB_rate_coefficient_for_Maxwellian_electrons_m³_per_s": {"kT = 2 eV": 3.3e-16, "kT = 3 eV": 3.1e-15, "kT = 5 eV": 2.2e-14, "kT = 10 eV": 1.1e-13}, "agreement": "Its first level, at 10.38 eV, is 1% below ωB97M-V's vertical ionisation energy. Its peak is 20% above that on Hartree–Fock's levels, and its rate at kT = 3 eV is 66% above theirs."}, "in_ωB97M-V": {"dipole_moment_D": 1.62, "mean_polarisability_Å³": 13.5}, "atoms_in_ωB97X-D3(BJ)_Å": "Pt 0.000 0.000 0.000; Cl 0.923 0.784 1.828; Cl -0.517 -1.940 0.918; Cl -0.938 -0.468 -1.927", "run_times": ["ωB97X-D3(BJ) relaxations of a neutral species, with its vibrations, and its single points in four functionals and with spin–orbit coupling, and its ions at that structure, its Hartree–Fock orbitals and its dipole in small fields, in PySCF (4 atoms): 1,165 s on 4 vCPUs (AMD EPYC).", "ωB97X-D3(BJ) single points of a neutral and its cation, with the neutral's Hartree–Fock orbitals and G0W0 levels, in PySCF (4 atoms): 86 s on 4 vCPUs (AMD EPYC)."]}